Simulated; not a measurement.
{"formula": "BaAgSF", "space_group": "P4/nmm", "property": "Seebeck coefficient against doping and temperature", "of": {"carriers": "electrons"}, "method": {"name": "Boltzmann equation at a constant relaxation time, on r²SCAN's bands with spin–orbit coupling", "program": "The DFT code and BoltzTraP2 26.3.1", "known_error": "In our only tests with gaps over 1 eV in r²SCAN, on three oxides and TiCoSb, whose gaps reach 2.2 eV, it fell short of all 14 measured coefficients, typically by a third. Our checks add no k-points between the lines that a note describes, so a value can occasionally be off by several times what they show, above all where many bands cross near an edge, as in a supercell."}, "notes": ["Each mass is that of one parabolic band with as many electrons and the same conductivity or Seebeck coefficient.", "The values without an axis are for grains of all orientations side by side.", "While one sign of carrier conducts, the coefficient depends on how the relaxation time changes with energy, and not on its length. The second set of values has scattering in proportion to the density of states, which in doped crystals missed measurements by more, nearly always falling short, and sometimes had the wrong sign.", "The highest power factor is sought among the dopings of 10¹⁷ to 10²¹ per cm³ that give the coefficient the carriers' own sign, and leave the Fermi level within 0.5 eV of the gap.", "Doping only moves the Fermi level in the static crystal's bands, which is crude at 10²¹ per cm³. Phonon drag and polarons are left out, and whether the crystal can be so doped or so heated isn't calculated.", "The remaining notes are on the crystal's structure and ground state.", "r²SCAN puts Cu's and Ag's filled d levels too high, so such a compound's gap is typically 0.6 to 1.1 eV too narrow, and can close."], "caution": "Some of these results are doubtful; see the notes after them.", "values": {"net_doping_per_cm3": [1e+18, 1e+19, 1e+20, 1e+21], "seebeck_coefficient_microvolt_per_K": {"300 K": [-383, -195, -61, null], "600 K": [-476, -282, -114, null], "900 K": [-532, -336, -156, null]}, "seebeck_coefficient_with_scattering_by_density_of_states_microvolt_per_K": {"300 K": [-334, -150, -29, null], "600 K": [-420, -226, -62, null], "900 K": [-470, -274, -94, null]}, "seebeck_coefficient_by_axis_microvolt_per_K": {"a": {"300 K": [-384, -195, -62, null], "600 K": [-478, -284, -118, null], "900 K": [-537, -341, -162, null]}, "c": {"300 K": [-383, -194, -58, null], "600 K": [-471, -276, -103, null], "900 K": [-518, -321, -134, null]}}, "conductivity_over_relaxation_time_1e18_per_ohm_m_s": {"300 K": [0.063, 0.62, 5.3, null], "600 K": [0.057, 0.56, 5.0, null], "900 K": [0.051, 0.5, 4.5, null]}, "conductivity_over_relaxation_time_by_axis_1e18_per_ohm_m_s": {"a": {"300 K": [0.069, 0.68, 5.9, null], "600 K": [0.063, 0.62, 5.6, null], "900 K": [0.057, 0.56, 5.1, null]}, "c": {"300 K": [0.051, 0.5, 4.2, null], "600 K": [0.046, 0.45, 3.8, null], "900 K": [0.039, 0.38, 3.2, null]}}, "undoped_seebeck_coefficient_microvolt_per_K": {"900 K": -488}, "undoped_seebeck_coefficient_with_scattering_by_density_of_states_microvolt_per_K": {"900 K": -1014}, "undoped_seebeck_coefficient_by_axis_microvolt_per_K": {"a": {"900 K": -343}, "c": {"900 K": -1118}}, "undoped_conductivity_over_relaxation_time_1e18_per_ohm_m_s": {"900 K": 5.7e-05}, "undoped_conductivity_over_relaxation_time_by_axis_1e18_per_ohm_m_s": {"a": {"900 K": 7e-05}, "c": {"900 K": 3.2e-05}}, "undoped_carriers_of_each_sign_per_cm3": {"900 K": 830000000000000.0}, "fermi_level_above_the_conduction_band_bottom_eV": {"300 K": [-0.05, 0.02, 0.17, null], "600 K": [-0.16, -0.03, 0.15, null], "900 K": [-0.29, -0.11, 0.11, null]}, "conductivity_mass_in_electron_masses": {"300 K": [0.45, 0.45, 0.53, null], "600 K": [0.49, 0.5, 0.57, null], "900 K": [0.55, 0.56, 0.63, null]}, "seebeck_mass_in_electron_masses": {"300 K": [0.42, 0.43, 0.45, null], "600 K": [0.44, 0.44, 0.46, null], "900 K": [0.45, 0.45, 0.46, null]}, "highest_power_factor_over_relaxation_time_1e10_W_per_m_K2_s": {"300 K": 2.6, "600 K": 6.7, "900 K": 11}, "doping_at_that_power_factor_per_cm3": {"300 K": 2e+19, "600 K": 6e+19, "900 K": 1e+20}, "seebeck_coefficient_at_that_power_factor_microvolt_per_K": {"300 K": -136, "600 K": -142, "900 K": -153}, "gap_of_these_bands_eV": 1.9}, "structure": {"origin_choice": 2, "cell": {"a": 4.245, "c": 9.37}, "sites": [["Ag", "2a", 0.75, 0.25, 0], ["Ba", "2c", 0.25, 0.25, 0.3339], ["S", "2c", 0.25, 0.25, 0.8239], ["F", "2b", 0.75, 0.25, 0.5]], "relaxed_in": "r²SCAN", "starting_structure": "a calculated one from the Materials Project"}, "ground_state": {"method": "r²SCAN", "program": "dft", "energy_above_hull_meV_per_atom": 0, "magnetic_order": "none"}, "notes_on_the_results": {"notes": ["The bands have a gap of 1.90 eV, against a gap of 1.90 eV without spin–orbit coupling.", "Within 0.3 eV of their bottom, the conduction bands have minima at Γ (one valley).", "The sums count the calculated bands' states within 1.2 eV of the band edges, with BoltzTraP2's limit on the Fermi function's argument (fd._FD_XMAX) set to 60. For the second set, our script finds the mean squared velocity at each energy in bins of 0.005 meV, on up to eight randomly shifted k-meshes.", "BoltzTraP2 interpolated the bands from 236 k-points that symmetry leaves distinct, and misses further points near the edges by about 1 meV. The crystal's lattice planes lie up to 9.4 Å apart, so each k-point near a band edge was put on a line of 12 across the zone, at right angles to those planes. As a check, the sums were repeated with lines of half as many, and with a Fourier series that is smoother from one line to the next, each time with other random shifts. That changes the given tables of Seebeck coefficients and conductivities by 1% or less, with a coefficient's size taken as at least 86 μV/K and at most 500.", "The undoped values hang on the gap, and the coefficient above all on the assumption that electrons and holes have the same relaxation time. At 900 K they hold only for a perfect crystal, since a real one's defects can outnumber so few carriers. At 300 and 600 K so few carriers cross the gap that they aren't given.", "A null Seebeck coefficient at one doping is where the Fermi level would lie over 0.5 eV beyond the gap, which wasn't calculated."]}, "run_times": {"this_property": ["r²SCAN+SOC single point with band energies, 3 runs (8 atoms, 64 k-points): from 10 s (bands at 32 k-points) to 12 s (bands at 64 k-points) on 16 vCPUs (AMD EPYC), summing to 34 s.", "r²SCAN+SOC single point with band energies (8 atoms, 64 k-points, bands at 118 k-points): 2.1 min on 4 vCPUs (Intel Xeon).", "BoltzTraP2, band interpolation and Boltzmann transport, 3 runs (8 atoms, 6 bands): from 7 s (236 irreducible k-points) to 11 s (176 irreducible k-points) on 4 vCPUs (AMD EPYC), summing to 27 s.", "BoltzTraP2, band interpolation and search for valleys (8 atoms, 6 bands, 124 irreducible k-points): 2 s on 4 vCPUs (Intel Xeon).", "Together these used 19 vCPU-minutes."]}}